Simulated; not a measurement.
{"formula": "Na2H4TeO6", "space_group": "C2/c", "property": "band gap", "method": {"name": "HSE06, without phonons or spin–orbit coupling, but for the values that name the coupling", "program": "dft", "known_error": "In our tests on crystals other than halides to which it gave 4 to 6 eV, HSE06 missed 14 measured band gaps by 0.4 eV on average, nearly always too narrow, and 28 edges of absorption by as much, either way."}, "notes": ["The change that spin–orbit coupling makes to the gap is from HSE06 made self-consistent with it.", "Coordinates of k are in the reciprocal axes of the conventional cell."], "structure": {"cell": {"a": 5.781, "b": 10.113, "c": 8.969, "beta": 94.61}, "sites": [["Na", "4e", 0, 0.1374, 0.25], ["Na", "4e", 0, 0.7987, 0.25], ["H", "8f", 0.0555, 0.3474, 0.0263], ["H", "8f", 0.2399, 0.0525, 0.5239], ["Te", "4e", 0, 0.4781, 0.25], ["O", "8f", 0.1202, 0.3321, 0.1308], ["O", "8f", 0.1263, 0.3954, 0.6275], ["O", "8f", 0.202, 0.0345, 0.6286]], "relaxed_in": "r²SCAN+rVV10", "starting_structure": "a calculated one from the Open Quantum Materials Database"}, "values": {"band_gap_eV": 4.92, "gap_type": "indirect, but nearly direct", "valence_top_at": "zone-boundary point k = (0, 1, 0)", "conduction_bottom_at": "Γ", "least_direct_gap_eV": 4.93, "least_direct_gap_at": "Γ", "band_gap_with_spin_orbit_eV": 4.93, "least_direct_gap_with_spin_orbit_eV": 4.94}, "ground_state": {"method": "r²SCAN+rVV10", "program": "dft", "energy_above_hull_meV_per_atom": 0, "band_gap_eV": 3.7, "band_gap_with_spin_orbit_eV": 3.7, "magnetic_order": "none"}, "run_times": {"this_property": ["HSE06 single point with band energies, 2 runs (26 atoms): 28 s (18 k-points, bands at 2 k-points) and 34 s (24 k-points, bands at 4 k-points) on 16 vCPUs.", "HSE06+SOC single point with band energies (26 atoms, 18 k-points, bands at 2 k-points): 2.6 min on 16 vCPUs (Intel Xeon).", "Together these used 58 vCPU-minutes."]}}